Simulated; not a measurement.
{"formula": "AgInTeS", "space_group": "Cc", "property": "phonon-limited carrier mobility", "of": {"carriers": "electrons"}, "method": {"name": "An attempt at the iterated Boltzmann equation with all phonons and electron–phonon matrix elements in PBEsol at the structure given, dipoles and quadrupoles included, on bands that our own script fitted to HSE06's, with spin–orbit coupling in the bands but not in the permittivities", "program": "ABINIT 10.8.3, and our DFT code for HSE06's bands"}, "notes": ["The remaining notes are on the crystal's structure and ground state.", "r²SCAN+rVV10 puts Cu's and Ag's filled d levels too high, so such a compound's gap is typically 0.6 to 1.1 eV too narrow, and can close."], "caution": "Some of these results are doubtful; see the notes after them.", "values": {"drift_mobility_300K_cm2_per_V_s": null}, "structure": {"cell": {"a": 8.686, "b": 8.733, "c": 7.319, "beta": 124.99}, "sites": [["Ag", "4a", 0, 0.158, 0], ["In", "4a", 0.0338, 0.3859, 0.5003], ["Te", "4a", 0.1425, 0.1167, 0.7463], ["S", "4a", 0.1462, 0.3861, 0.2535]], "relaxed_in": "r²SCAN+rVV10", "starting_structure": "a calculated one from the Open Quantum Materials Database"}, "ground_state": {"method": "r²SCAN+rVV10", "program": "our DFT code", "energy_above_hull_meV_per_atom": 34, "magnetic_order": "none"}, "notes_on_the_results": {"notes": ["Te and S are ordered here on sites with like surroundings, over which a real sample may mix them at random. The mobility is the ordered model's. Order can split the bands' edges, and scattering by disorder is left out, so the disordered alloy's may be several times lower.", "No value is given, since with spin–orbit coupling, PBEsol leaves only 0.16 eV between the valence and conduction states at the band edge, and may even have them in the wrong order.", "The run's numbers follow all the same, and may be far off. Its mobility at 300 K came out at 1,800 cm²/(V s) as a mean over directions, with principal values of 1,600, 1,700 and 2,100.", "The electrons lie in one valley at Γ.", "Averaged over the electrons at 300 K, their conductivity mass is 0.14 mₑ as a mean over directions and their density-of-states mass 0.13 mₑ. The mobility and that conductivity mass imply that they lose their momentum every 140 fs.", "With PBEsol's gap widened by 0.93 eV, and without spin–orbit coupling, the electronic permittivity is 8.1 and the static one 11.3 as a mean over directions. The difference between their inverses, 0.035, and the polar phonons' energy set how strongly those of long wavelength scatter. The highest phonon has 40 meV. At shorter wavelengths the scattering keeps more of PBEsol's own screening.", "With a third as many wavevectors for the carriers, the mobility is 14% higher, so a finer mesh would probably lower it further."], "on_the_method": {"known_error": "It leaves out defects, dopants, polarons and two-phonon scattering, and our tests, in which ten mobilities came out 0.7 to 3.2 times those measured, had no run that failed a check, as this one did."}}, "run_times": {"this_property": ["ABINIT, PBEsol search for band valleys with its ground state (8 atoms, bands with spin–orbit coupling): 32 min on 32 vCPUs (AMD EPYC).", "ABINIT, PBEsol DFPT electron–phonon coupling with its ground state and iterative Boltzmann mobilities (8 atoms, 3×3×3 q-mesh, k-meshes up to 64×64×56 near the band edge, bands with spin–orbit coupling): 8.5 h on 60 vCPUs (Intel Xeon)."]}}